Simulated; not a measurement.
{"formula": "LuBiTe3", "space_group": "R3m", "property": "refractive index and optical absorption", "method": {"name": "r²SCAN with spin–orbit coupling, by independent particles, with the shift that would give HSE06's gap without the coupling, and without excitons, local fields or phonons", "program": "dft"}, "notes": ["Optical spectrum by independent particles, in the DFT code with r²SCAN and spin–orbit coupling, on the structure that r²SCAN+rVV10 relaxed, without excitons, local fields or phonons. Each transition is smeared by 0.1 eV, which limits how well an onset is placed.", "The remaining notes are on the crystal's structure and ground state.", "The ground state's two gaps alone don't show whether spin–orbit coupling has inverted the bands.", "Without spin–orbit coupling, the gap in r²SCAN+rVV10 of a compound of Pb, Bi or Po can be far wider than the real one, as it is in PbTe and Bi₂Te₃.", "With spin–orbit coupling a gap in r²SCAN+rVV10 is usually too narrow, unless the bands are inverted, so it needn't be nearer the real one than the gap without."], "caution": "Some of these results are doubtful; see the notes after them.", "values": {"refractive_index_at_589_nm": null, "onset_of_direct_absorption_at_1_per_μm_eV": null}, "structure": {"cell": {"a": 4.317, "c": 31.247}, "sites": [["Lu", "3a", 0, 0, 0], ["Bi", "3a", 0, 0, 0.2031], ["Te", "3a", 0, 0, 0.3837], ["Te", "3a", 0, 0, 0.607], ["Te", "3a", 0, 0, 0.8152]], "relaxed_in": "r²SCAN+rVV10", "starting_structure": "a calculated one from the Materials Project"}, "ground_state": {"method": "r²SCAN+rVV10", "program": "dft", "energy_above_hull_meV_per_atom": 23, "magnetic_order": "none"}, "notes_on_the_results": {"notes": ["Since the unshifted direct gap with the coupling is so narrow, none of the figures in these notes is given as a value.", "Every transition is moved up by 0.13 eV, which without the coupling would make the least direct gap 1.42 eV, as in HSE06. The coupling narrows r²SCAN's least direct gap by 1.22 eV, to 0.06 eV, which the shift makes 0.20 eV. The band gap is taken as 0.20 eV too, since the change in r²SCAN's would leave the one in HSE06 at 0.21 eV, above that direct gap.", "Averaged over polarisations, absorption reaches 1 per μm (10⁴ cm⁻¹) at 0.20 eV, which is at the band gap of 0.20 eV, and 10 per μm at 1.24 eV. At 589 nm (2.10 eV) it is 30 per μm.", "Some polarisation reaches 1 per μm at 0.20 eV, and at 0.50 eV all of them do, a spread of 0.31 eV. By axis, it is first reached at 0.20 eV across c and 0.50 eV along c.", "Up to 7 eV, the mean ε₂, smoothed by 0.1 eV, has a peak of 18 at 2.7 eV.", "With the ions held, the mean permittivity is 29.77 in the static limit, for a long-wave index of 5.46 and a birefringence of 1.804. At 589 nm the mean refractive index is 4.15 (4.02 across c and 4.41 along c), with a birefringence of 0.389. That photon's energy lies above the direct gap, so the index there is the real part of a complex one, and can change fast with the wavelength. The mean index doesn't rise from 656 nm to 486, where it is 4.20 and 4.20, so it has no Abbe number.", "Sunlight (AM1.5G) offers 69.0 mA/cm² above the band gap of 0.20 eV, of which a film 500 nm thick on a mirror, with no reflection at its front, absorbs 68.9. With only the radiative loss of a perfect absorber with that gap, the film's efficiency would be 1.4%.", "Without the coupling, by the same functional and shift, absorption would reach 1 per μm at 1.42 eV, which is at its band gap of 1.42 eV; at 589 nm the absorption would be 27 per μm and the index 4.53; the film's efficiency would be 32.8%.", "Local fields would lower the index and the absorption most for light polarised perpendicular to its layers. The shift exceeds the unshifted direct gap with the coupling, so the strength of the absorption near the edge is uncertain. The coupling could be strong enough here to have inverted the bands, which this crystal's symmetry wouldn't show. If it has, this isn't an ordinary insulator's spectrum. With the coupling the unshifted direct gap is under 0.15 eV. In this sum one k-point at so narrow a gap stands for its whole cell of the mesh, or is missed, so the absorption near the edge and the permittivity can be out several times over."], "on_the_method": {"known_error": "Our tests don't cover a spectrum that fails its checks."}}, "run_times": {"this_property": ["r²SCAN single point, 2 runs (5 atoms): 8 s (64 k-points) and 14 s (338 k-points) on 4 vCPUs (Intel Xeon).", "r²SCAN single point with band energies, 4 runs (5 atoms, 64 k-points): from 8 s (bands at 49 k-points) to 12 s (bands at 31 k-points) on 4 vCPUs, summing to 37 s.", "HSE06 single point with band energies (5 atoms, 100 k-points, bands at 4 k-points): 44 s on 16 vCPUs (Intel Xeon).", "r²SCAN+SOC single point with band energies (5 atoms, 64 k-points, with a search for the band edges over many further k-points): 26 s on 16 vCPUs (Intel Xeon).", "r²SCAN+SOC ground state and band symmetries (5 atoms, 6×6×6 k-mesh): 62 s on 16 vCPUs (Intel Xeon).", "r²SCAN+SOC single point with independent-particle optics (5 atoms, 144 k-points, 9,216-point k-mesh for the optics, 158 bands): 5.5 min on 16 vCPUs (AMD EPYC).", "r²SCAN single point with independent-particle optics (5 atoms, 144 k-points, 9,216-point k-mesh for the optics, 79 bands): 1.9 min on 16 vCPUs (Intel Xeon).", "r²SCAN single point with independent-particle optics (5 atoms, 100 k-points, 79 bands, k·p interpolation between the k-points): 69 s on 4 vCPUs (Intel Xeon).", "Together these used 2.7 vCPU-hours."]}}